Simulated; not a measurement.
{"formula": "VMn5Ga2", "space_group": "I4/mmm", "property": "relaxed structure and formation energy", "method": {"name": "r²SCAN", "program": "dft", "known_error": "On magnetic metals in our tests, it missed measured formation enthalpies by 0.08 eV per atom and volumes by 2% on average. Its competing phases and elements may have used any of our builds. Put on one zero, their energies agreed within 0.13 meV per atom in nine of ten, but about one magnetic run in fifty ended in another state."}, "notes": ["A learned potential took the relaxation's first steps, and DFT finished it. No distortion of lower symmetry was looked for, except any that an order of spins or orbitals brings, so the crystal may be unstable against one.", "The hull is built from a list of measured and predicted phases of these elements, in the same method. Most of those were relaxed by a learned potential and then loosely by DFT, which in a few left the potential's cell as it was.", "In our tests the cohesive energies of 22 transition metals missed by 0.4 eV per atom on average, and a compound carries its elements' errors in proportion.", "The states at the Fermi level are averaged over about 0.1 eV.", "A label such as Mn1 counts that element's sites, in the structure's order.", "The formation energy is relative to bcc V, antiferromagnetic δ-Mn (lower in r²SCAN than its usual form) and α-Ga.", "Our list of phases has no other structure of this formula, so none was compared.", "r²SCAN can give a metal moments that are too large, or that the real one lacks, and can choose the wrong order.", "r²SCAN's large moments on Mn made several metals' volumes over 5% too large in our tests."], "values": {"formation_energy_eV_per_atom": -0.189, "energy_above_hull_meV_per_atom": 52, "cohesive_energy_eV_per_atom": 3.5, "band_gap_eV": 0.0, "states_at_fermi_level_per_eV_per_atom": 0.48, "unenhanced_sommerfeld_coefficient_mJ_per_K2_per_mol_of_atoms": 1.14, "density_g_per_cm3": 6.74, "volume_Å3_per_atom": 14.32, "magnetic_order": "ferrimagnetic", "kind_of_order_is_decided_in_this_method": true, "net_moment_μB_per_formula_unit": 8.01, "dimensions_of_bonding": 3, "is_polar": false, "nearest_neighbours_Å": {"Mn–Mn": 2.64, "V–Mn": 2.64, "Mn–Ga": 2.66}, "neighbours": {"V": "12 Mn (8 at 2.64 and 4 at 3.11 Å) and 2 Ga at 2.94 Å", "Mn1": "8 Mn at 2.64 Å, 2 Ga at 2.98 Å and 4 V at 3.11 Å", "Mn2": "2 V at 2.64 Å, 8 Mn at 2.64 to 3.11 Å and 4 Ga (2 at 2.66 and 2 at 2.68 Å)", "Ga": "9 Mn (4 at 2.66, 4 at 2.68 and 1 at 2.98 Å), 1 V at 2.94 Å and 4 Ga at 3.11 Å"}, "lowest_mixture_of_other_formulas": [{"formula": "Mn3Ga", "space_group": "I4/mmm", "share_of_atoms": 0.5, "formation_energy_eV_per_atom": -0.172, "structure_is_from": "the Materials Project"}, {"formula": "Mn2VGa", "space_group": "Fm-3m", "share_of_atoms": 0.5, "formation_energy_eV_per_atom": -0.311, "structure_is_from": "the Materials Project"}], "energy_above_that_mixture_meV_per_atom": 52}, "structure": {"cell": {"a": 4.401, "c": 11.83}, "sites": [["V", "2a", 0, 0, 0], ["Mn", "2b", 0, 0, 0.5], ["Mn", "8g", 0, 0.5, 0.1227], ["Ga", "4e", 0, 0, 0.2484]], "relaxed_in": "r²SCAN", "before_relaxation": {"source": "a calculated one from the Alexandria database", "space_group": "I4/mmm", "cell": {"a": 4.254, "c": 11.083}, "sites": [["V", "2a", 0, 0, 0], ["Mn", "2b", 0, 0, 0.5], ["Mn", "8g", 0, 0.5, 0.1194], ["Ga", "4e", 0, 0, 0.253]]}}, "run_times": {"relaxation_and_ground_state": ["The learned potential PET-OMat, first guess at the structure, which DFT may not use (8 atoms): 8 s on 4 vCPUs (AMD EPYC).", "r²SCAN single point, 4 runs (8 atoms, spin-polarised): from 29 s (400 k-points, light settings) to 82 s (100 k-points) on 4 vCPUs (AMD EPYC), summing to 3.3 min.", "r²SCAN relaxation, 4 runs (spin-polarised): from 10 s (8 atoms, 400 k-points, 6 steps) to 28 s (16 atoms, 200 k-points, 7 steps) on 16 vCPUs (AMD EPYC), summing to 71 s.", "r²SCAN single point, 30 runs (spin-polarised): from 9 s to 34 s (both of those: 8 atoms, 400 k-points, light settings) on 4 vCPUs, summing to 8.7 min.", "r²SCAN single point, 9 runs (16 atoms, spin-polarised, light settings): from 10 s (196 k-points) to 20 s (200 k-points) on 16 vCPUs, summing to 2.1 min.", "r²SCAN single point with band energies (8 atoms, 864 k-points, bands at 184 k-points, spin-polarised): 14 s on 16 vCPUs (AMD EPYC).", "Together these used 1.7 vCPU-hours."]}}